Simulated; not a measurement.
{"formula": "TmAu2", "space_group": "I4/mmm", "property": "relaxed structure and ground state", "method": {"name": "PBE+D3", "program": "our DFT code", "in_general": "The crystal is relaxed with density functional theory in our DFT code, a plane-wave PAW code, using PBE+D3, with spin. That is PBE, a GGA functional, with the D3(BJ) correction for dispersion forces. DFT starts from a learned potential's guess (PET-MAD or PET-OMat) where that lies near the starting structure, and from the starting structure too where the guess goes far. A few collinear magnetic orders are tried wherever a moment survives, and the relaxation keeps the starting symmetry unless such an order lowers it. All this is at 0 K, for perfectly ordered crystals, without zero-point energy, spin–orbit coupling or a Hubbard U.", "caveats": ["Holding 4f in the core can leave false steps in formation energy against La and Lu, which keep it in the valence. We haven't measured them in PBE+D3. A frozen 4f shell overstates the lanthanides' contraction. In our r²SCAN tests against measured cells, insulators' volumes were typically 2% too large with Pr or Nd and 1 to 2% too small with Dy to Tm, against 0.5% too large with Y, La or Lu.", "Our PAW files hold the 4f electrons of Tm in the core, as those of a trivalent ion, so its 4f moments and levels are left out unless a method treats that shell by name."]}, "notes": ["Tm is calculated as trivalent, with its 4f electrons held in the core, so their moment and levels are left out. Its PAW file is pslibrary's, regenerated by Quantum ESPRESSO 7.5's atomic code with an added f projector that was set by agreement with VASP.", "Holding 4f in the core can leave false steps in formation energy against La and Lu, which keep it in the valence. We haven't measured them in PBE+D3. A frozen 4f shell overstates the lanthanides' contraction. In our r²SCAN tests against measured cells, insulators' volumes were typically 2% too large with Pr or Nd and 1 to 2% too small with Dy to Tm, against 0.5% too large with Y, La or Lu."], "values": {"volume_Å3_per_atom": 19.72, "density_g_per_cm3": 15.8, "formation_energy_eV_per_atom": -0.902, "band_gap_eV": 0.0, "magnetic_order_without_4f_moments": "none"}, "structure": {"cell": {"a": 3.645, "c": 8.905}, "sites": [["Tm", "2a", 0, 0, 0], ["Au", "4e", 0, 0, 0.3351]], "relaxed_in": "PBE+D3", "starting_structure": "a measured one from the Crystallography Open Database", "before_relaxation": {"space_group": "I4/mmm", "cell": {"a": 3.644, "c": 8.896}, "sites": [["Tm", "2a", 0, 0, 0], ["Au", "4e", 0, 0, 0.333]]}}, "measured": ["Measured at an unlisted temperature: a = 3.644 Å and c = 8.896 Å (Atoji, The Journal of Chemical Physics, 1970; COD 1510472). The relaxed volume is 0.2% larger. In the measured cell, the relaxed fractional coordinates put every atom within 0.02 Å of its measured place."], "notes_on_the_results": {"notes": ["Relaxed TmAu₂: space group I4/mmm, 3 atoms in the primitive cell, 19.72 Å³ per atom, 15.80 g/cm³", "Neighbours: Tm has 10 Au (8 at 2.97 and 2 at 2.98 Å) and 4 Tm at 3.65 Å. Au has 5 Au (1 at 2.94 and 4 at 2.99 Å) and 5 Tm (4 at 2.97 and 1 at 2.98 Å).", "Formation energy: −0.902 eV per atom, from hcp Tm (space group P6_3/mmc) and fcc Au (space group Fm-3m).", "Magnetism: no moments. No lower state came from starting with parallel spins. Tm's 4f moment is left out, since its 4f electrons are held in the core.", "Band gap (PBE+D3): none, so it is a metal. The density of states at the Fermi level, averaged over about 0.1 eV, is 0.33 per eV per atom."]}, "run_times": {"this_calculation": ["Our DFT code, PBE+D3 single point, 4 runs (3 atoms): from 2 s (147 k-points, spin-polarised) to 11 s (512 k-points, spin-polarised, light settings) on 4 vCPUs, summing to 21 s.", "Our DFT code, PBE+D3 relaxation, 2 runs (3 atoms): 9 s (600 k-points, 7 steps) and 31 s (3,888 k-points, 6 steps) on 4 vCPUs (AMD EPYC).", "Our DFT code, PBE+D3 single point with band energies (3 atoms, 864 k-points, bands at 336 k-points): 5 s on 4 vCPUs (AMD EPYC).", "s-dftd3, D3 dispersion energies at several volumes (3 atoms): 1 s on 4 vCPUs (AMD EPYC).", "Together these used 4.5 vCPU-minutes."]}}